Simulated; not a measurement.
{"formula": "Ni2Si", "space_group": "P-62m", "property": "surface energy and work function", "of": {"face": "(1 1 -2 1)", "terminations": ["2 Si, with 2 Ni at 0.26 Å beneath it as cut", "Si, with Ni at 0.15 Å beneath it as cut"]}, "method": {"name": "r²SCAN on a slab", "program": "dft", "known_error": "In our r²SCAN tests, work functions were 0.2 eV too low on average and up to 0.7 (37 faces of 16 crystals), and five elements' mean surface energies within 21% of measurement; compounds' are untested."}, "notes": ["The slab has no spin, so any moment that Ni would take up at the face is left out.", "The surface stress is rough: in our test on one face of a metal, it went from 0.8 to 1.9 N/m with the mesh and the thickness.", "The cut breaks 32.4 Ni–Ni (2.55 to 2.76 Å) and 25.9 Ni–Si (2.28 to 2.43 Å) bonds per nm², for the two new faces together.", "The slab's two sides differ, so its energy and stress are their means, and any pair of numbers is in the order of the terminations.", "The slab is bare and stoichiometric. A learned potential (PET-OMat) chose its cut and starting positions, from which r²SCAN relaxed it, with its middle held. A reconstruction may have been missed, and no other thickness was tried."], "values": {"mean_surface_energy_J_per_m2": 1.93, "work_function_eV": [5.04, 5.0], "mean_tensile_surface_stress_averaged_over_directions_N_per_m": 2.6, "outer_atoms_move_out_from_slab_middle_A": [{"Si": -0.13}, {"Si": -0.01}]}, "measured": ["Measured on Ni2Si (Pnma): work function 4.94 eV.", "Measured on Ni2Si (Pnma): work function 4.9 eV.", "Measured on Ni2Si (Pnma): work function 4.79 eV (polycrystal)."], "structure": {"cell": {"a": 6.357, "c": 2.757}, "sites": [["Ni", "3f", 0.3764, 0, 0], ["Ni", "3g", 0.714, 0, 0.5], ["Si", "1a", 0, 0, 0], ["Si", "2d", "1/3", "2/3", 0.5]], "relaxed_in": "r²SCAN", "starting_structure": "a calculated one from the Open Quantum Materials Database", "slab": {"atoms": 45, "thickness_A": 10.4, "surface_cell": {"a": 6.93, "b": 6.93, "gamma": 105.2}}}, "ground_state": {"method": "r²SCAN", "program": "dft", "energy_above_hull_meV_per_atom": 0, "magnetic_order": "none"}, "run_times": {"this_property": ["The learned potential PET-OMat, first guess at the structure, which DFT may not use (9 atoms): 9 s on 4 vCPUs (AMD EPYC).", "The learned potential PET-OMat, screening and relaxations of candidate slabs, 3 runs (at most 112 atoms): from 56 s (1 face) to 2.3 min (9 faces) on 16 vCPUs, summing to 4.3 min.", "r²SCAN relaxation in a fixed cell, 4 runs (cell with vacuum): from 42 s (27 atoms, 84 k-points, 4 steps) to 60 s (36 atoms, 56 k-points, 4 steps) on 16 vCPUs (AMD EPYC), summing to 3.4 min.", "r²SCAN single point, 4 runs (cell with vacuum): from 47 s (36 atoms, 100 k-points) to 58 s (45 atoms, 64 k-points) on 16 vCPUs (AMD EPYC), summing to 3.5 min.", "r²SCAN single point, 3 runs (9 atoms): from 89 s (2,100 k-points) to 93 s (2,160 k-points) on 4 vCPUs (AMD EPYC), summing to 4.6 min.", "Together these used 3.3 vCPU-hours.", "These runs were for 4 cuts of its faces together."]}}